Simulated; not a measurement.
{"formula": "Li2V2F7", "space_group": "P-1", "property": "relaxed structure and formation energy", "method": {"name": "r²SCAN+U (U = 1 eV on V)", "program": "dft", "known_error": "On oxides and halides with a U in our tests, it missed measured formation enthalpies by 0.03 eV per atom and volumes by 1% on average. Its competing phases and elements may have used any of our builds. Put on one zero, their energies agreed within 0.13 meV per atom in nine of ten, but about one magnetic run in fifty ended in another state."}, "notes": ["The hull is built from a list of measured and predicted phases of these elements, in the same method. Most of those were relaxed by a learned potential and then loosely by DFT, which in a few left the potential's cell as it was.", "The energies of the metals with a U, and of O₂, F₂ and Cl₂, each have a shift that is fitted to measured formation enthalpies.", "In our tests on fluorides of Cr and Co, the method favoured the metal's higher valence by about 0.2 eV per metal atom, which bears on the energy above the hull.", "A label such as Li1 counts that element's sites, in the structure's order.", "The formation energy is relative to bcc Li, V's fitted energy and F₂'s fitted energy.", "In our tests on five chlorides and bromides, the gap in r²SCAN with a U was up to 1.5 eV too narrow. We have tested no fluoride, whose gap may be several eV too narrow.", "r²SCAN+U can choose the wrong magnetic order, or give one to a crystal that really has none."], "caution": "Some of these results are doubtful; see the notes after them.", "values": {"formation_energy_eV_per_atom": -3.094, "energy_above_hull_meV_per_atom": 72, "band_gap_eV": 0.16, "gap_is_direct": true, "least_direct_gap_eV": 0.16, "density_g_per_cm3": 3.0, "volume_Å3_per_atom": 12.5, "magnetic_order": "antiferromagnetic", "kind_of_order_is_decided_in_this_method": false, "net_moment_μB_per_formula_unit": 0.0, "dimensions_of_bonding": 3, "is_polar": false, "nearest_neighbours_Å": {"Li–F": 1.8, "V–F": 1.89}, "neighbours": {"Li1 and Li2": "4 F at 1.80 to 1.92 Å [LiF₄, with angles of 98 to 130°]", "V1 and V2": "6 F at 1.89 to 2.11 Å [VF₆ octahedron, uneven bonds, angles 81 to 101°]", "F1": "1 Li at 1.80 Å and 1 V at 1.89 Å", "F2, F5 and F7": "1 Li at 1.88 to 1.90 Å and 2 V at 2.00 to 2.07 Å", "F3 and F6": "2 Li at 1.84 to 1.92 Å and 1 V at 1.95 to 1.96 Å", "F4": "3 V (1 at 2.02, 1 at 2.04 and 1 at 2.11 Å)"}, "shortest_distances_of_other_pairs_Å": {"Li–Li": 3.05, "V–V": 3.08, "Li–V": 3.35}, "lowest_mixture_of_other_formulas": [{"formula": "LiV2F6", "space_group": "P4_2/mnm", "share_of_atoms": 0.818, "formation_energy_eV_per_atom": -3.162, "structure_is_from": "the Materials Project"}, {"formula": "LiF", "space_group": "Fm-3m", "share_of_atoms": 0.182, "formation_energy_eV_per_atom": -3.182, "structure_is_from": "the Materials Project"}], "energy_above_that_mixture_meV_per_atom": 72}, "structure": {"cell": {"a": 5.291, "b": 6.726, "c": 8.395, "alpha": 71.53, "beta": 76.06, "gamma": 84.45}, "sites": [["Li", "2i", 0.129, 0.0267, 0.25], ["Li", "2i", 0.3332, 0.7613, 0.9016], ["V", "2i", 0.1828, 0.4892, 0.3295], ["V", "2i", 0.2909, 0.283, 0.8156], ["F", "2i", 0.0641, 0.2185, 0.3648], ["F", "2i", 0.0879, 0.6194, 0.102], ["F", "2i", 0.1685, 0.0146, 0.8201], ["F", "2i", 0.1984, 0.4089, 0.5804], ["F", "2i", 0.3287, 0.7717, 0.2922], ["F", "2i", 0.362, 0.1844, 0.0452], ["F", "2i", 0.4403, 0.5654, 0.7789]], "relaxed_in": "r²SCAN+U (U = 1 eV on V)", "before_relaxation": {"source": "a calculated one from the Materials Project", "space_group": "P-1", "cell": {"a": 5.467, "b": 6.908, "c": 8.573, "alpha": 70.62, "beta": 75.83, "gamma": 85.21}, "sites": [["Li", "2i", 0.1332, 0.0206, 0.2543], ["Li", "2i", 0.3334, 0.7635, 0.8961], ["V", "2i", 0.1804, 0.4838, 0.3278], ["V", "2i", 0.2938, 0.2744, 0.8211], ["F", "2i", 0.0703, 0.2157, 0.3732], ["F", "2i", 0.0906, 0.6137, 0.1089], ["F", "2i", 0.1624, 0.0073, 0.8136], ["F", "2i", 0.1837, 0.4231, 0.5766], ["F", "2i", 0.3192, 0.7568, 0.2962], ["F", "2i", 0.366, 0.1794, 0.0582], ["F", "2i", 0.46, 0.5697, 0.7739]]}}, "notes_on_the_results": {"notes": ["DFT reaches this structure both by itself and after a learned potential has taken the relaxation's first steps. No distortion of lower symmetry was looked for, except any that an order of spins or orbitals brings, so the crystal may be unstable against one.", "Through its 4 F, Li1 shares corners with 2 Li (Li–F–Li 110°) and 5 V. Through its 4 F, Li2 shares corners with 2 Li (Li–F–Li 110°) and 6 V. Through its 6 F, V1 shares edges with 3 V, and corners with 4 Li and 1 V (V–F–V 166°). Through its 6 F, V2 shares edges with 2 V, and corners with 7 Li and 1 V (V–F–V 166°).", "Another structure of this formula, one from the Materials Project in space group C2/c, lies 28 meV per atom above the crystal.", "The magnetic order is undecided, since the lowest states are too close to rank with confidence.", "Occupations of the d shells' natural orbitals, out of 1 for each spin, with U = 1 eV on V: V1, majority 0.99 × 2, 0.55, 0.17, 0.13 and minority 0.15, 0.12, 0.07, 0.06, 0.05; V2, majority 0.99 × 2, 0.56, 0.16, 0.14 and minority 0.14, 0.12, 0.06, 0.05 × 2.", "The electrons with a U may settle in several states, and this is the lowest that a search found in this cell.", "The band gap is direct, at the zone-boundary point k = (0, 0.5, 0). The valence bands are as high at the zone-boundary point k = (0.5, 0.5, 0), to within 0.01 eV. Here k is in the reciprocal axes of the conventional cell."]}, "run_times": {"relaxation_and_ground_state": ["The learned potential PET-OMat, first guess at the structure, which DFT may not use (22 atoms): 16 s on 4 vCPUs (AMD EPYC).", "r²SCAN+U single point, 47 runs: from 12 s (22 atoms, 36 k-points, spin-polarised) to 3.0 min (22 atoms, 350 k-points, spin-polarised) on 16 vCPUs (Intel Xeon), summing to 38 min.", "r²SCAN+U single point, 2 runs (22 atoms, 24 k-points, spin-polarised, light settings): 36 to 51 s each on 4 vCPUs (Intel Xeon).", "r²SCAN+U search for the lowest filling of the orbitals, 3 runs (22 atoms, 12 k-points, spin-polarised, light settings): 76 s to 4.1 min each on 4 vCPUs (Intel Xeon), summing to 9.3 min.", "r²SCAN+U relaxation, 6 runs (22 atoms, spin-polarised): from 16 s (60 k-points, 2 steps) to 2.1 min (144 k-points, 7 steps) on 16 vCPUs (Intel Xeon), summing to 6.2 min.", "r²SCAN+U single point with band energies, 2 runs (22 atoms, 160 k-points, spin-polarised): 31 s (bands at 32 k-points) and 97 s (bands at 252 k-points) on 16 vCPUs.", "Together these used 13 vCPU-hours."]}}